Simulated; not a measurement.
{"formula": "LiGaO2", "space_group": "Pna2_1", "property": "an insulator's gap by self-consistent GW, the same whatever the starting functional", "method": {"name": "QSGW, starting from the crystal as relaxed in r²SCAN", "program": "VASP 6.6.1; our DFT code", "as_run": ["QSGW, by VASP on top of our DFT code's G₀W₀, on the structure that r²SCAN relaxed in our DFT code, without spin–orbit coupling or phonons. Starting from HSE06, the levels and orbitals are iterated in both G and the screening."], "by_quantity": ["band gap, least direct gap: QSGW"], "in_general": "Quasiparticle self-consistent GW iterates the levels and orbitals until they reproduce themselves, so it doesn't depend on the starting functional. Its screening lacks the attraction between electrons and holes and is too weak, so its gaps were 0.55 eV wider than measured ones on average over 154 crystals (Großmann and colleagues, 2025). Spin–orbit coupling and phonons, which both narrow gaps, are left out. Our DFT code calculates the first step and VASP the further cycles. Our own scripts extrapolate the first step in plane waves and k-points, add the cycles' change, corrected for their coarse mesh, and interpolate onto denser bands."}, "notes": ["QSGW, by VASP on top of our DFT code's G₀W₀, on the structure that r²SCAN relaxed in our DFT code, without spin–orbit coupling or phonons. Starting from HSE06, the levels and orbitals are iterated in both G and the screening."], "values": {"band_gap_by_QSGW_in_eV": 7.78, "least_direct_gap_by_QSGW_in_eV": 7.78}, "structure": {"cell": {"a": 5.394, "b": 6.35, "c": 5.007}, "sites": [["Li", "4a", 0.0821, 0.1243, 0], ["Ga", "4a", 0.0828, 0.6261, -0.0042], ["O", "4a", 0.07, 0.6133, 0.6258], ["O", "4a", 0.0911, 0.1374, 0.6053]], "relaxed_in": "r²SCAN", "starting_structure": "a measured one from the Crystallography Open Database"}, "notes_on_the_results": {"notes": ["Band gap by QSGW: 7.78 eV, direct, at Γ.", "Between the two edge states HSE06 gives a gap of 5.09 eV, one step of GW from it gives 6.69 and QSGW gives 7.78."], "on_the_method": {"caveats": ["The numerical error is about ±0.13 eV, its largest part from the first step's extrapolations."], "uncertainty_of_the_calculation": {"band gap": "0.13 eV"}}}, "run_times": {"this_calculation": ["Our DFT code, G₀W₀@HSE06 quasiparticle energies with their ground state (16 atoms, 16 k-points, 445 bands, 100 eV screening cutoff): 14 min on 4 vCPUs (AMD EPYC).", "Our DFT code, G₀W₀@HSE06 quasiparticle energies with their ground state (16 atoms, 32 k-points, 445 bands, 100 eV screening cutoff): 5.0 min on 16 vCPUs (AMD EPYC).", "Our DFT code, G₀W₀@r²SCAN quasiparticle energies with their ground state, 3 runs (16 atoms, 4 k-points): from 28 s (445 bands, 100 eV screening cutoff) to 6.8 min (897 bands, 165 eV screening cutoff) on 4 vCPUs (AMD EPYC), summing to 9.7 min.", "Our DFT code, G₀W₀@r²SCAN quasiparticle energies with their ground state (16 atoms, 4 k-points, 1,705 bands, 260 eV screening cutoff): 3.9 min on 16 vCPUs (AMD EPYC).", "Our DFT code, r²SCAN single point with band energies (16 atoms, 54 k-points, bands at 7 k-points): 6 s on 4 vCPUs (AMD EPYC)."]}}